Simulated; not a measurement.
{"formula": "K7TaAs4", "space_group": "Pmn2_1", "property": "Bader charges", "method": {"name": "r²SCAN+rVV10, with Bader's analysis of the density", "program": "our DFT code", "known_error": "In our tests on over 100 crystals, our DFT code's and VASP's mean charges of an element differed by 0.01 e in the median, and by about 0.3 e at most, in perchlorates, where our DFT code's match a calculation with all the electrons."}, "notes": ["Sites are numbered by element in the order of the structure's list, and are given only where an element's atoms differ by 0.05 e or more.", "A Bader charge is not an oxidation state: in a salt it's usually smaller, and in an alloy it also counts how the atoms share the space.", "Our own script averages the atoms' charges, and gives any maximum of the density on a bond between two like atoms of a non-metal or metalloid to those atoms.", "The values leave out spin–orbit coupling.", "The remaining notes are on the crystal's structure and ground state.", "The gap in r²SCAN+rVV10 is typically 20 to 30% too narrow, by our tests."], "structure": {"cell": {"a": 10.118, "b": 9.11, "c": 8.223}, "sites": [["K", "2a", 0, 0.0415, 0], ["K", "2a", 0, 0.3426, 0.2046], ["K", "2a", 0, 0.9104, 0.4722], ["K", "4b", 0.2088, 0.5351, 0.4918], ["K", "4b", 0.2145, 0.167, 0.6618], ["Ta", "2a", 0, 0.6782, 0.8678], ["As", "2a", 0, 0.4136, 0.7888], ["As", "2a", 0, 0.6857, 0.1687], ["As", "4b", 0.2051, 0.8107, 0.7717]], "relaxed_in": "r²SCAN+rVV10", "starting_structure": "a measured one from the Crystallography Open Database"}, "values": {"mean_charges_e": {"K": 0.74, "Ta": 1.4, "As": -1.65}, "charges_of_unlike_sites_e": {"As1": -1.64, "As2": -1.6, "As3": -1.68}, "mean_basin_volumes_Å3": {"K": 23.6, "Ta": 18.5, "As": 48.9}}, "ground_state": {"method": "r²SCAN+rVV10", "program": "our DFT code", "energy_above_hull_meV_per_atom": 0, "magnetic_order": "none"}, "run_times": {"this_property": ["Our DFT code, r²SCAN+rVV10 single point with Bader charges (24 atoms, 54 k-points): 36 s on 16 vCPUs (AMD EPYC)."]}}